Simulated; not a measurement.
{"formula": "Rb2Mg2TeO6", "space_group": "C2/m", "property": "spin–orbit splittings at the band edges", "method": {"name": "r²SCAN with spin–orbit coupling", "program": "dft", "known_error": "In our tests on 11 semiconductors with no atom heavier than tellurium, r²SCAN's split-off energies were typically 5% under the measured ones (in Carrier and Wei, arXiv:cond-mat/0403409), while its gaps are usually too narrow, and its spin splittings have had only one test against measurement (Sakano et al., arXiv:1205.3005)."}, "notes": ["The bands, and so the gap, were made self-consistent with spin–orbit coupling, with no atom moved.", "The crystal has an inversion, which with time reversal keeps every level twofold, so no band's spins are split.", "Coordinates of k are in the reciprocal axes of the conventional cell.", "The remaining notes are on the crystal's structure and ground state.", "The gap in r²SCAN is typically 20 to 30% too narrow, by our tests."], "values": {"r²SCAN_gap_without_the_coupling_eV": 3.73, "r²SCAN_gap_with_the_coupling_eV": 3.73, "valence_top_at": "zone-boundary point k = (0, 1, 0)", "conduction_bottom_at": "Γ", "valence_spin_splitting_meV": 0, "valence_spin_splitting_coefficient_α_eV_Å": 0, "conduction_spin_splitting_meV": 0, "conduction_spin_splitting_coefficient_α_eV_Å": 0}, "structure": {"cell": {"a": 5.399, "b": 9.236, "c": 6.832, "beta": 107.68}, "sites": [["Rb", "4g", 0, 0.1713, 0], ["Mg", "4h", 0, 0.3347, 0.5], ["Te", "2c", 0, 0, 0.5], ["O", "4i", 0.2464, 0, 0.3427], ["O", "8j", 0.2121, 0.1547, 0.6614]], "relaxed_in": "r²SCAN", "starting_structure": "a calculated one from the Alexandria database"}, "ground_state": {"method": "r²SCAN", "program": "dft", "energy_above_hull_meV_per_atom": 0, "magnetic_order": "none"}, "notes_on_the_results": {"notes": ["Without the coupling, neither edge is a threefold level that lies clear of the other bands, so no split-off energy is given."]}, "run_times": {"this_property": ["r²SCAN+SOC single point with band energies (11 atoms, 63 k-points, with a search for the band edges over many further k-points): 19 s on 16 vCPUs (Intel Xeon)."]}}